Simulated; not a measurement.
{"formula": "ZnCoF6", "space_group": "R-3", "property": "band gap", "method": {"name": "HSE06, without phonons or spin–orbit coupling", "program": "dft", "known_error": "In our tests on 44 magnetic insulators of 3d metals, HSE06 missed the measured gap, mostly an edge of absorption, by 0.7 eV on average, and was usually too wide."}, "notes": ["Whether the gap is direct is judged in the zone of the magnetic cell, which is twice as large as the crystal's primitive cell and folds its bands.", "Excitations within a partly filled d shell can absorb light far below this gap.", "The remaining notes are on the crystal's structure and ground state.", "r²SCAN+U can choose the wrong magnetic order, or give one to a crystal that really has none."], "values": {"band_gap_eV": 3.59, "gap_type": "indirect", "least_direct_gap_eV": 3.67, "sizes_of_the_largest_moments_within_atomic_spheres_μB": {"Co": 0.93}}, "structure": {"cell": {"a": 4.887, "c": 13.047}, "sites": [["Zn", "3a", 0, 0, 0], ["Co", "3b", 0, 0, 0.5], ["F", "18f", 0.0201, 0.3097, 0.5787]], "relaxed_in": "r²SCAN+U (U = 2.3 eV on Co)", "starting_structure": "a calculated one from the Materials Project"}, "ground_state": {"method": "r²SCAN+U", "program": "dft", "energy_above_hull_meV_per_atom": 0, "band_gap_eV": 2.02, "magnetic_order": "antiferromagnetic"}, "run_times": {"this_property": ["HSE06 single point with band energies (16 atoms, 49 k-points, bands at 3 k-points, spin-polarised): 26 s on 16 vCPUs (AMD EPYC)."]}}